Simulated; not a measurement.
{"formula": "Cd3O2F2", "space_group": "P2_1/c", "property": "band gap", "method": {"name": "HSE06, without phonons or spin–orbit coupling, but for the values that name the coupling", "program": "dft", "known_error": "In our tests on 31 oxides and halides of Zn, Cd, Ga, In, Ge, Sn or Sb, HSE06's gap was nearly always narrower than the measured one, by 0.55 eV on average."}, "notes": ["HSE06's band edges were sought on its k-mesh, at points where the ground state's bands lie at or near their edges, and where its own levels pointed to a narrower gap. So a place that symmetry doesn't fix is usually taken from those bands, and is only rough.", "Coordinates of k are in the reciprocal axes of the conventional cell."], "structure": {"cell": {"a": 6.295, "b": 6.309, "c": 6.178, "beta": 118.66}, "sites": [["Cd", "2a", 0, 0, 0], ["Cd", "4e", 0.3329, 0.0687, 0.7156], ["O", "4e", 0.3416, 0.1201, 0.0797], ["F", "4e", 0.102, 0.6518, 0.9029]], "relaxed_in": "r²SCAN", "starting_structure": "a calculated one, made by putting other elements into a structure from the Materials Project or the Crystallography Open Database and relaxing it with the learned potential PET-OMat"}, "values": {"band_gap_eV": 2.41, "gap_type": "indirect", "valence_top_at": "near k = (0.46, 0.32, −0.21)", "conduction_bottom_at": "Γ", "least_direct_gap_eV": 2.53, "least_direct_gap_at": "Γ", "band_gap_with_spin_orbit_eV": 2.4}, "ground_state": {"method": "r²SCAN", "program": "dft", "energy_above_hull_meV_per_atom": 67, "band_gap_eV": 1.35, "magnetic_order": "none"}, "notes_on_the_results": {"notes": ["The gap with spin–orbit coupling is HSE06's, less the 0.01 eV that the coupling takes from the gap in r²SCAN on this structure."]}, "run_times": {"this_property": ["HSE06 single point with band energies (14 atoms, 90 k-points, bands at 7 k-points): 59 s on 16 vCPUs (Intel Xeon).", "r²SCAN+SOC single point with band energies (14 atoms, 48 k-points, with a search for the band edges over many further k-points): 28 s on 16 vCPUs (Intel Xeon).", "Together these used 23 vCPU-minutes.", "Of these, the runs added for a study of the band edges with spin–orbit coupling (methods run: r²SCAN+SOC) used 7.5 vCPU-minutes.", "A calculation may also rest on runs that weren't added for it."]}}